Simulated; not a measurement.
{"formula": "Na2MgRhO4", "space_group": "P2/m", "property": "plasma frequency and Fermi velocity", "method": {"name": "r²SCAN", "program": "The DFT code and BoltzTraP2 26.3.1", "known_error": "In our tests on 28 metals, its plasma frequencies missed the measured ones by 13% in the median and were mostly too high, most of all in the magnets Fe and FeSn, at 1.7 and 2.6 times the measured."}, "notes": ["BoltzTraP2 interpolated the bands from 4853 irreducible k-points. The sums over the Fermi surface are at 300 K, without spin–orbit coupling. The plasma frequency is Drude's, unscreened. All electrons are taken to have one mean free path λ, which isn't calculated. Correlations that make electrons heavier are left out.", "These are the figures of the magnetic order that is given, and can change much with that order.", "The remaining notes are on the crystal's structure and ground state.", "Without a U, r²SCAN can turn an insulating oxide or halide with moments into a metal.", "r²SCAN can give a metal moments that are too large, or that the real one lacks, and can choose the wrong order."], "caution": "The crystal's structure or ground state is in some doubt; see the notes after the results.", "values": {"plasma_frequency_eV": 1.01, "rms_fermi_velocity_1e5_m_per_s": 0.96, "resistivity_times_mean_free_path_1e-16_ohm_m2": 53.1, "lowest_plasma_frequency_eV": 0.41, "highest_plasma_frequency_eV": 1.31, "resistivity_times_mean_free_path_along_best_axis_1e-16_ohm_m2": 37.4, "resistivity_times_mean_free_path_along_worst_axis_1e-16_ohm_m2": 262, "spin_polarisation_of_current_percent": -100}, "structure": {"cell": {"a": 5.222, "b": 3.082, "c": 5.554, "beta": 108.68}, "sites": [["Na", "1a", 0, 0, 0], ["Na", "1e", 0.5, 0.5, 0], ["Mg", "1f", 0, 0.5, 0.5], ["Rh", "1g", 0.5, 0, 0.5], ["O", "2m", 0.2439, 0, 0.7023], ["O", "2n", 0.2761, 0.5, 0.2973]], "relaxed_in": "r²SCAN", "starting_structure": "a calculated one from the Alexandria database"}, "ground_state": {"method": "r²SCAN", "program": "dft", "energy_above_hull_meV_per_atom": 4, "magnetic_order": "ferromagnetic", "kind_of_order_is_decided_in_this_method": false}, "notes_on_the_results": {"notes": ["The plasma frequency is 1.31 eV at 8° from a, 1.08 along b and 0.41 at 8° from the normal to the ab plane, with a root mean square of 1.01.", "The resistivity times λ is 37.4 × 10⁻¹⁶ Ω m² at 7° from a, 38.6 along b and 262 at 7° from the normal to the ab plane, with a harmonic mean of 53.1.", "The mean plasma frequency is 0.00 eV for the majority spin and 1.01 eV for the minority spin, which add in squares. In these sums the two spins have 0.00 and 0.44 states per eV and atom. With one relaxation time, the current's spin polarisation is 100%, in favour of the minority spin.", "The remaining notes are on the crystal's structure and ground state.", "The magnetic order is undecided, since the lowest states are too close to rank with confidence.", "The ground state leaves out spin–orbit coupling, which is strong on Rh, and can change or remove the moments, and with them the order and any gap."]}, "run_times": {"this_property": ["r²SCAN single point with band energies, 11 runs (8 atoms, 1,024 k-points, spin-polarised): from 18 s (bands at 248 k-points) to 43 s (bands at 1,213 k-points) on 16 vCPUs (Intel Xeon), summing to 5.2 min.", "BoltzTraP2, band interpolation and Boltzmann transport, 3 runs (8 atoms, 4 bands): from 3 s (248 irreducible k-points) to 14 s (1,688 irreducible k-points) on 4 vCPUs (AMD EPYC), summing to 21 s.", "BoltzTraP2, band interpolation and Boltzmann transport (8 atoms, 4 bands, 4,853 irreducible k-points): 58 s on 32 vCPUs (AMD EPYC).", "Together these used 1.9 vCPU-hours."]}}